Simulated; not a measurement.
{"formula": "PbCd(BO3)2", "space_group": "R-3", "property": "band gap", "method": {"name": "HSE06, without phonons or spin–orbit coupling, but for the values that name the coupling", "program": "dft", "known_error": "In our tests on 31 oxides and halides of Zn, Cd, Ga, In, Ge, Sn or Sb, HSE06's gap was nearly always narrower than the measured one, by 0.55 eV on average."}, "notes": ["The change that spin–orbit coupling makes to the gap is from HSE06 made self-consistent with it.", "Coordinates of k are in the reciprocal axes of the conventional cell."], "structure": {"cell": {"a": 4.934, "c": 16.084}, "sites": [["Pb", "3a", 0, 0, 0], ["Cd", "3b", 0, 0, 0.5], ["B", "6c", 0, 0, 0.2554], ["O", "18f", 0.0085, 0.2831, 0.7459]], "relaxed_in": "r²SCAN", "starting_structure": "a calculated one, made by putting other elements into a structure from the Materials Project or the Crystallography Open Database and relaxing it with the learned potential PET-OMat"}, "values": {"band_gap_eV": 2.81, "gap_type": "indirect", "valence_top_at": "zone-boundary point k = (0, 0.5, 1)", "conduction_bottom_at": "Γ", "least_direct_gap_eV": 3.38, "least_direct_gap_at": "Γ", "band_gap_with_spin_orbit_eV": 2.83, "least_direct_gap_with_spin_orbit_eV": 3.38}, "ground_state": {"method": "r²SCAN", "program": "dft", "energy_above_hull_meV_per_atom": 0, "band_gap_eV": 1.78, "band_gap_with_spin_orbit_eV": 1.79, "magnetic_order": "none"}, "run_times": {"this_property": ["HSE06 single point with band energies (10 atoms, 98 k-points, bands at 2 k-points): 15 s on 16 vCPUs (AMD EPYC).", "HSE06 single point (10 atoms, 36 k-points): 9 s on 16 vCPUs (Intel Xeon).", "HSE06+SOC single point (10 atoms, 36 k-points): 21 s on 16 vCPUs (AMD EPYC).", "Together these used 12 vCPU-minutes."]}}